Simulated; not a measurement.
{"formula": "Rb2Cr2GeSe6", "space_group": "C2/m", "property": "band gap", "method": {"name": "HSE06, without phonons or spin–orbit coupling", "program": "dft", "known_error": "In our tests on 44 magnetic insulators of 3d metals, HSE06 missed the measured gap, mostly an edge of absorption, by 0.7 eV on average, and was usually too wide."}, "notes": ["Whether the gap is direct is judged in the zone of the magnetic cell, which is twice as large as the crystal's primitive cell and folds its bands.", "HSE06 can open a false gap in a magnetic chalcogenide, pnictide or intermetallic compound of V, Cr, Fe, Co or Ni that is really a metal, or make a real gap far too wide: in one of our tests three times the measured one.", "The remaining notes are on the crystal's structure and ground state.", "r²SCAN+rVV10 can choose the wrong magnetic order, or give one to a crystal that really has none."], "caution": "The crystal's structure or ground state is in some doubt; see the notes after the results.", "values": {"band_gap_eV": 1.33, "gap_type": "indirect", "least_direct_gap_eV": 1.55}, "structure": {"cell": {"a": 6.408, "b": 11.185, "c": 8.296, "beta": 105.34}, "sites": [["Rb", "4g", 0, 0.1666, 0], ["Cr", "4h", 0, 0.3321, 0.5], ["Ge", "2c", 0, 0, 0.5], ["Se", "4i", 0.279, 0, 0.3278], ["Se", "8j", 0.2277, 0.1662, 0.6738]], "relaxed_in": "r²SCAN+rVV10", "starting_structure": "a calculated one from the Alexandria database"}, "ground_state": {"method": "r²SCAN+rVV10", "program": "dft", "energy_above_hull_meV_per_atom": 58, "band_gap_eV": 0.96, "magnetic_order": "antiferromagnetic"}, "notes_on_the_results": {"notes": ["The remaining notes are on the crystal's structure and ground state.", "In its magnetic order, a distortion strains the crystal by up to 0.3% and shifts atoms by up to 0.01 Å, which is averaged out in the structure that is given."]}, "run_times": {"this_property": ["HSE06 single point with band energies (22 atoms, 18 k-points, bands at 8 k-points, spin-polarised): 2.5 min on 32 vCPUs (Intel Xeon).", "PBEsol+U single point (22 atoms, 6 k-points, spin-polarised): 27 s on 4 vCPUs (Intel Xeon).", "HSE06 single point (22 atoms, 18 k-points, spin-polarised): 80 s on 32 vCPUs (Intel Xeon).", "Together these used 2.1 vCPU-hours."]}}